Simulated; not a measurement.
{"formula": "BaCaBi", "space_group": "I4/mmm", "property": "optical response and colour of a metal", "method": {"name": "r²SCAN+rVV10", "program": "dft", "known_error": "In our tests on 21 metals, its reflectance near 633 nm missed the measured one by 4 percentage points in the median, but by 19 to 28 in copper, TiN and AuAl₂, and in an earlier test by 38 in VN."}, "notes": ["The spectrum is that of independent particles, without local fields or spin–orbit coupling. The free electrons' damping isn't calculated, but taken as 0.1 eV. The transitions between bands are smeared by 0.1 eV, and their lifetimes, which would smooth peaks and dips, are left out.", "A reflectance is a flat surface's at normal incidence, and the colour is that of its mirror reflection in daylight. They and ε are means over polarisations. The film is free-standing and has that mean ε, and the sunlight is AM1.5G. The sphere is far smaller than the wavelength, and a value for a range is a mean over photon energy."], "caution": "Some of these results are doubtful; see the notes after them.", "structure": {"cell": {"a": 5.055, "c": 18.249}, "sites": [["Ba", "4e", 0, 0, 0.1731], ["Ca", "4c", 0, 0.5, 0], ["Bi", "4e", 0, 0, 0.3741]], "relaxed_in": "r²SCAN+rVV10", "starting_structure": "a calculated one from the Open Quantum Materials Database"}, "values": {"unscreened_plasma_energy_of_free_electrons_eV": null, "polarisation_of_plasmon_and_onset": "none, as they are those of the mean ε", "lowest_plasmon_eV": null, "interband_onset_eV": null, "reflectance_percent": {"450 nm": 41, "550 nm": 37, "633 nm": 34, "650 nm": 33}, "permittivity_at_633_nm": {"ε1": 11, "ε2": 6.8}, "interband_ε2": {"0.5 eV": 3.8, "0.75 eV": 5.1, "1 eV": 6.1, "1.25 eV": 5.4, "1.5 eV": 5.5, "2 eV": 7.0, "3 eV": 13, "5 eV": 6.2}, "colour_CIELAB": {"L*": 67, "a*": 0, "b*": -6, "C*": 6}, "sunlight_absorbed_by_an_opaque_piece_percent": 65, "daylight_through_a_10_nm_film_percent": 41, "width_of_hyperbolic_range_eV": 0.0, "absorption_of_a_small_sphere_in_water_um2_per_um3": {"400 to 700 nm": 10, "700 to 1350 nm": 3.3}, "mean_interband_ε2_from_800_to_2500_nm": 5.2}, "ground_state": {"method": "r²SCAN+rVV10", "program": "dft", "energy_above_hull_meV_per_atom": 0, "magnetic_order": "none"}, "notes_on_the_results": {"notes": ["In this method it is a semimetal, whose few free carriers depend on how the Fermi level is smeared. Their plasma energy comes out about 0.7 eV (0.8 across c and 0.3 along c), which is too rough to count as a value, and the plasmon gets none either.", "Up to 8 eV, the mean ε₂ of the transitions between bands has a local peak of 13 at 2.8 eV. It is already over 1 at 0.3 eV, the lowest energy that is looked at, so no onset is given.", "At 633 nm, depending on the polarisation, it reflects 33% across c and 36% along c, a contrast of 3 points.", "The absorption of a small sphere of it in water has no strong, clear peak between 0.5 and 5 eV, but rises to 77 μm² per μm³ by 5 eV. The sphere's plasmon needs ε₁ near −3.5 and a small ε₂.", "From 4.23 eV to 4.44 eV, ε₁ is negative for one polarisation and positive for another, and that is the widest of several such stretches. But to count as hyperbolic it has to be larger in size than ε₂ in both, and no such range is 0.05 eV wide. Within that stretch it comes nearest at 4.32 eV, where ε is −0.35 + 7.5i across c and 0.25 + 6.6i along c.", "The remaining notes are on the crystal's structure and ground state.", "The ground state's bands, in r²SCAN+rVV10, touch or overlap only slightly, and that functional can close a real gap."]}, "run_times": {"this_property": ["r²SCAN+rVV10 single point with independent-particle optics (6 atoms, 243 k-points, 82 empty bands, k·p interpolation between the k-points): 11 min on 4 vCPUs (AMD EPYC)."]}}